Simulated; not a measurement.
{"formula": "ZnAlON", "space_group": "Pca2_1", "property": "Seebeck coefficient against doping and temperature", "of": {"carriers": "electrons"}, "method": {"name": "Boltzmann equation at a constant relaxation time, on HSE06's bands with spin–orbit coupling, as our own script fitted them to its levels and r²SCAN's", "program": "The DFT code and BoltzTraP2 26.3.1", "known_error": "In our only tests with gaps over 1 eV in r²SCAN, on three oxides and TiCoSb, whose gaps reach 2.2 eV, it fell short of all 14 measured coefficients, typically by a third."}, "notes": ["BoltzTraP2 interpolated the bands from 185 k-points that symmetry leaves distinct, and misses further points near the edges by about 1 meV.", "Each mass is that of one parabolic band with as many electrons and the same conductivity or Seebeck coefficient.", "The values without an axis are for grains of all orientations side by side.", "While one sign of carrier conducts, the coefficient depends on how the relaxation time changes with energy, and not on its length. The second set of values has scattering in proportion to the density of states, which in doped crystals missed measurements by more, nearly always falling short, and sometimes had the wrong sign.", "The highest power factor is sought among the dopings of 10¹⁷ to 10²¹ per cm³ that give the coefficient the carriers' own sign, and leave the Fermi level within 0.5 eV of the gap.", "Doping only moves the Fermi level in the static crystal's bands, which is crude at 10²¹ per cm³. Phonon drag and polarons are left out, and whether the crystal can be so doped or so heated isn't calculated.", "The remaining notes are on the crystal's structure and ground state.", "The gap in r²SCAN is typically 20 to 30% too narrow, by our tests."], "caution": "Some of these results are doubtful; see the notes after them.", "values": {"net_doping_per_cm3": [1e+18, 1e+19, 1e+20, 1e+21], "seebeck_coefficient_microvolt_per_K": {"300 K": [-345, -161, -45, null], "600 K": [-435, -242, -87, null], "900 K": [-489, -294, -123, null]}, "seebeck_coefficient_with_scattering_by_density_of_states_microvolt_per_K": {"300 K": [-297, -122, -25, null], "600 K": [-385, -195, -53, null], "900 K": [-437, -243, -80, null]}, "seebeck_coefficient_by_axis_microvolt_per_K": {"a": {"300 K": [-345, -161, -45, null], "600 K": [-435, -242, -86, null], "900 K": [-488, -293, -122, null]}, "b": {"300 K": [-346, -162, -46, null], "600 K": [-436, -243, -88, null], "900 K": [-491, -296, -125, null]}, "c": {"300 K": [-344, -160, -45, null], "600 K": [-434, -241, -86, null], "900 K": [-488, -293, -122, null]}}, "conductivity_over_relaxation_time_1e18_per_ohm_m_s": {"300 K": [0.088, 0.87, 7.9, null], "600 K": [0.085, 0.84, 7.8, null], "900 K": [0.081, 0.81, 7.6, null]}, "conductivity_over_relaxation_time_by_axis_1e18_per_ohm_m_s": {"a": {"300 K": [0.087, 0.86, 7.8, null], "600 K": [0.084, 0.83, 7.7, null], "900 K": [0.081, 0.8, 7.5, null]}, "b": {"300 K": [0.093, 0.92, 8.5, null], "600 K": [0.09, 0.89, 8.4, null], "900 K": [0.087, 0.87, 8.2, null]}, "c": {"300 K": [0.084, 0.82, 7.4, null], "600 K": [0.08, 0.79, 7.2, null], "900 K": [0.077, 0.76, 7.1, null]}}, "fermi_level_above_the_conduction_band_bottom_eV": {"300 K": [-0.04, 0.04, 0.23, null], "600 K": [-0.13, 0.0, 0.22, null], "900 K": [-0.25, -0.06, 0.21, null]}, "conductivity_mass_in_electron_masses": {"300 K": [0.32, 0.32, 0.36, null], "600 K": [0.33, 0.34, 0.36, null], "900 K": [0.35, 0.35, 0.37, null]}, "seebeck_mass_in_electron_masses": {"300 K": [0.31, 0.31, 0.33, null], "600 K": [0.32, 0.32, 0.33, null], "900 K": [0.32, 0.32, 0.33, null]}, "highest_power_factor_over_relaxation_time_1e10_W_per_m_K2_s": {"300 K": 2.3, "600 K": 6.3, "900 K": 11}, "doping_at_that_power_factor_per_cm3": {"300 K": 2e+19, "600 K": 4e+19, "900 K": 8e+19}, "seebeck_coefficient_at_that_power_factor_microvolt_per_K": {"300 K": -130, "600 K": -135, "900 K": -135}, "gap_of_these_bands_eV": 3.67}, "structure": {"cell": {"a": 5.477, "b": 6.311, "c": 5.097}, "sites": [["Zn", "4a", 0.0759, 0.1397, 0], ["Al", "4a", 0.0864, 0.6173, 0.0008], ["O", "4a", 0.0664, 0.1388, 0.4019], ["N", "4a", 0.0964, 0.6099, 0.3679]], "relaxed_in": "r²SCAN", "starting_structure": "a calculated one from the Open Quantum Materials Database"}, "ground_state": {"method": "r²SCAN", "program": "dft", "energy_above_hull_meV_per_atom": 9, "magnetic_order": "none"}, "notes_on_the_results": {"notes": ["The bands are r²SCAN's, corrected by a fit to HSE06's own levels at 42 k-points. Near the edges the fit misses a point that is left out of it by about 3 meV, on average.", "The bands have a gap of 3.67 eV, against a gap of 2.74 eV in r²SCAN with spin–orbit coupling.", "Within 0.3 eV of their bottom, the conduction bands have minima at Γ (one valley).", "A null Seebeck coefficient at one doping is where the Fermi level would lie over 0.5 eV beyond the gap, which wasn't calculated.", "The remaining notes are on the crystal's structure and ground state.", "The crystal lies 9 meV per atom above another structure of this formula, one from OQMD in space group Pmc2_1."]}, "run_times": {"this_property": ["r²SCAN+SOC single point with band energies, 6 runs (16 atoms, 54 k-points): from 12 s (bands at 10 k-points) to 24 s (bands at 54 k-points) on 16 vCPUs (AMD EPYC), summing to 1.7 min.", "Gaussian-process model of a hybrid's correction to the bands, 3 runs: 2 s each on 4 vCPUs (AMD EPYC), summing to 6 s.", "HSE06+SOC single point with band energies, 2 runs (16 atoms, 24 k-points, light settings): 1.8 min (bands at 18 k-points) and 1.9 min (bands at 14 k-points) on 16 vCPUs (AMD EPYC).", "BoltzTraP2, band interpolation and Boltzmann transport (16 atoms, 16 bands, 185 irreducible k-points): 8 s on 4 vCPUs (AMD EPYC).", "BoltzTraP2, band interpolation and search for valleys (16 atoms, 16 bands, 185 irreducible k-points): 4 s on 4 vCPUs (AMD EPYC).", "Together these used 89 vCPU-minutes."]}}